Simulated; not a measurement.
{"material": "amorphous SiO₂/largely crystalline HfO₂ with an oxide layer of 75% Mo and 25% P", "family": "dipole layers between amorphous silica and largely crystalline hafnia", "design": {"dopant": "Mo", "codopant": "P", "share": 25}, "added_cations_1e14_per_cm2": {"Mo": 5.44, "P": 1.81}, "method": "Learned potentials made this structure. NEP89 quenched the two films, and PET-MAD relaxed them, and then, with every mass set to 25 u, melted the middle of the stack at 5000 K, held it at 3200 K for 4.5 ps, cooled it to 1400 K in 9 ps and then to 100 K, and relaxed it. r²SCAN at 500 eV (PAW, Γ point, dipole correction) then relaxed it for up to 12 steps, towards 0.12 eV/Å. Atoms tagged 0 stayed where the potentials put them, and those tagged 2 moved as one body. The undoped stacks' and crystalline oxides' values were calculated beforehand in the DFT code, with the same PAW files. A threshold shift is the vacuum step of a blank, which is the same stack with a layer of HfO₂, less this stack's. In trials with P alone, no chain of bonds joined the silica to the hafnia in 3 of 16 cells. The shift of such a cell is that of two separate faces with the oxide between them, and not of a bonded gate stack.", "check_against_measurements": "This method missed its check: for six elements, differences between mean shifts were 0.32 V off, where 0.25 was allowed and predicting no change gives 0.44. That supports a large change's direction, and not its size. The other quantities are unchecked. No measured shift was compared for Mo. No measured shift was compared for P.", "limits": "There is no silicon channel, gate metal or fixed charge, and the layer was put at the interface by hand. The potentials have no explicit long-range electrostatics. PET-MAD's energies favour large dipoles more than r²SCAN's do, so it probably exaggerates differences between layers. The slab's free faces can set its gap. The melt's height is fixed by an assumed volume for each oxide, which the added thickness mostly repeats.", "note": "This is one small glass. Its step scatters from glass to glass by 0.6 to 1.2 V, depending on the layer, so only the mean of many is a prediction. A state's shares are as the DFT code divides it among the atoms, and another division would give other shares.", "zero_of_the_shifts": "The blank only adds HfO₂ to HfO₂, which should shift nothing, yet its vacuum step lies 0.26 ± 0.05 V from that of the stack with no layer, for an unknown cause. So the zero of these shifts is unsure by about that much, and those from the blank were mostly more negative than the measured ones. This layer's mean shift is negative from the blank and positive from the stack with no layer, so the calculation doesn't show which way it moves a threshold.", "r2SCAN": {"vacuum_step_hafnia_less_silica_eV": -1.651, "slab_gap_eV": 2.317, "highest_filled_state_shares": {"O": 0.95, "Si": 0.04, "Hf": 0.0, "Mo": 0.0, "P": 0.01}, "lowest_empty_state_shares": {"O": 0.36, "Si": 0.0, "Hf": 0.05, "Mo": 0.59, "P": 0.0}, "threshold_shift_V": 0.262, "largest_force_left_eV_per_angstrom": 0.351, "dopants": {"Mo": {"effective_coordination_number": 4.09, "oxygen_bond_angstrom": 1.801, "share_of_its_oxygens_on_Si": 0.0, "share_of_its_oxygens_on_Hf": 0.62}, "P": {"effective_coordination_number": 3.96, "oxygen_bond_angstrom": 1.538, "share_of_its_oxygens_on_Si": 0.12, "share_of_its_oxygens_on_Hf": 0.38}}, "Si_O_Si_bridges": 48, "oxygens_on_one_Si": 1, "O_O_bonds": 0}, "structure_from_the_learned_potentials": {"cell_angstrom": [10.5, 10.5, 31.0], "elements": "O O O Si O O Si Si O O O O O O Si O O Si Si O O O Si O O Si Si Si Si O O O Si Si O O O O O O O O O Si O Si O O O O O O Si Si Si O Si O Si O Si O O Si O Si Si O O O O O O O Hf O O O Hf O O O Hf O O O O Hf Hf Hf O Hf Hf Hf O Hf Hf O Hf O Hf Hf O O O Hf Hf O O O O O Hf O O O Hf O O O Hf Hf O Hf O Hf Hf O O O O O O O O O Hf O O O O O O O O O O O O O Mo O O O O Mo P O Mo P O O O O O Mo O O Mo Mo O O O O O", "tags": "0010101110110011100001100000111101010111100011001100110001111111000011002121222112111212221121211121112122122111121222122221211111122211222212121111111111111111111111111111111", "positions_angstrom": [[1.993, 1.491, 8.983], [4.124, 2.274, 7.586], [2.145, 8.937, 12.532], [9.264, 4.665, 6.062], [8.849, 9.133, 10.312], [5.684, 2.677, 5.555], [4.789, 10.043, 9.605], [3.496, 3.815, 11.367], [7.999, 1.042, 10.272], [8.797, 4.752, 7.616], [7.386, 8.138, 12.26], [0.784, 5.702, 9.721], [2.145, 7.383, 8.046], [10.11, 0.345, 8.738], [6.113, 5.12, 10.664], [10.056, 8.372, 12.503], [3.612, 3.476, 9.773], [0.971, 0.713, 7.975], [4.201, 2.12, 5.98], [4.209, 0.537, 5.618], [8.827, 8.846, 6.071], [3.954, 2.501, 12.167], [8.668, 10.405, 9.325], [0.707, 1.694, 6.693], [6.186, 9.282, 6.051], [2.077, 8.446, 6.813], [9.853, 7.606, 6.381], [4.667, 9.713, 6.439], [4.887, 1.269, 11.844], [4.716, 7.984, 12.181], [7.265, 4.619, 11.692], [6.497, 4.467, 9.218], [0.854, 7.152, 9.011], [8.698, 3.924, 11.436], [7.365, 2.613, 7.685], [4.683, 4.928, 11.402], [4.688, 10.034, 8.027], [4.918, 1.027, 10.232], [1.369, 6.5, 12.184], [0.918, 8.216, 10.243], [4.2, 0.008, 12.628], [10.065, 7.369, 8.007], [2.804, 2.816, 5.407], [7.881, 3.848, 8.603], [6.046, 9.229, 10.243], [7.917, 1.259, 11.888], [1.689, 9.894, 7.418], [1.978, 3.761, 7.684], [9.909, 4.883, 11.864], [6.235, 6.695, 10.389], [3.549, 8.567, 6.138], [7.71, 10.076, 8.074], [3.621, 9.16, 11.93], [0.87, 5.252, 11.285], [2.926, 2.761, 8.553], [8.186, 3.61, 5.388], [1.425, 3.113, 6.299], [3.486, 9.368, 10.318], [8.705, 9.012, 11.927], [8.546, 10.467, 12.609], [6.091, 7.992, 11.299], [8.78, 2.559, 12.293], [6.393, 1.488, 12.355], [0.982, 8.028, 11.856], [9.304, 6.249, 5.645], [7.235, 2.443, 6.063], [7.643, 9.903, 6.464], [7.726, 0.898, 5.772], [8.854, 3.561, 9.86], [1.89, 4.048, 11.439], [0.268, 4.088, 5.728], [0.856, 7.983, 5.83], [8.305, 4.846, 25.559], [4.084, 6.467, 19.914], [1.761, 3.093, 25.183], [2.646, 4.653, 18.197], [8.302, 1.346, 25.555], [0.289, 10.094, 23.798], [9.676, 8.343, 24.084], [1.648, 1.413, 21.801], [9.522, 10.282, 16.054], [0.287, 3.095, 23.796], [0.22, 8.449, 20.127], [2.628, 3.454, 16.006], [4.178, 4.871, 21.972], [3.012, 10.101, 23.6], [6.469, 9.663, 16.414], [1.761, 10.094, 25.185], [1.762, 6.592, 25.179], [7.012, 6.593, 25.187], [1.63, 4.805, 21.515], [0.25, 1.252, 20.355], [4.427, 8.346, 24.081], [8.159, 10.117, 21.523], [3.056, 8.346, 25.551], [5.309, 1.492, 20.05], [5.328, 8.148, 20.219], [9.458, 10.14, 19.995], [7.008, 3.093, 25.184], [6.467, 6.129, 20.64], [8.267, 3.004, 21.367], [9.886, 5.453, 15.379], [0.612, 1.345, 25.611], [5.699, 4.468, 15.193], [3.056, 4.843, 25.549], [9.675, 1.344, 24.084], [2.86, 10.081, 21.455], [5.864, 8.347, 25.612], [5.537, 3.093, 23.793], [1.888, 2.002, 14.177], [0.413, 8.511, 17.934], [4.185, 1.381, 21.838], [2.743, 3.19, 21.522], [3.014, 6.595, 23.595], [1.415, 9.239, 15.449], [5.54, 6.595, 23.797], [4.423, 1.343, 24.084], [0.614, 4.846, 25.609], [8.304, 4.895, 16.62], [8.263, 10.094, 23.6], [7.01, 10.094, 25.183], [9.673, 4.844, 24.084], [8.306, 8.344, 25.557], [2.699, 6.48, 21.52], [0.614, 8.341, 25.61], [8.293, 6.692, 21.398], [2.399, 0.445, 15.348], [6.956, 1.188, 21.275], [9.467, 8.394, 21.979], [9.454, 1.309, 22.013], [1.53, 10.158, 19.924], [8.262, 6.594, 23.601], [0.29, 6.593, 23.79], [5.863, 4.844, 25.608], [0.226, 3.367, 17.348], [8.978, 4.841, 21.891], [4.426, 4.844, 24.079], [5.861, 1.343, 25.61], [3.008, 3.089, 23.596], [3.054, 1.345, 25.559], [1.654, 8.302, 21.647], [8.259, 3.097, 23.599], [6.201, 8.143, 18.391], [5.542, 10.095, 23.791], [4.393, 1.736, 18.088], [4.143, 3.336, 20.002], [4.172, 8.27, 21.933], [4.459, 10.018, 20.067], [9.362, 6.996, 19.853], [6.509, 2.091, 16.231], [2.024, 6.321, 17.963], [6.558, 3.5, 20.348], [1.576, 6.868, 19.639], [8.381, 8.124, 17.103], [0.66, 4.157, 14.574], [6.931, 5.516, 15.608], [2.104, 3.524, 14.518], [0.671, 5.974, 16.843], [1.792, 2.889, 17.685], [6.897, 8.347, 17.045], [8.047, 5.675, 14.24], [9.469, 2.714, 19.9], [6.972, 8.531, 21.251], [3.035, 4.303, 13.688], [6.552, 0.622, 18.627], [5.648, 0.906, 17.037], [3.182, 7.308, 17.24], [4.241, 0.347, 15.817], [10.29, 8.799, 16.271], [5.296, 4.85, 19.877], [5.6, 4.976, 18.222], [1.739, 2.545, 19.492], [1.748, 1.162, 17.066], [6.272, 7.206, 16.104], [9.925, 7.409, 15.085]]}, "structure_after_r2SCAN": {"cell_angstrom": [10.5, 10.5, 31.0], "elements": "O O O Si O O Si Si O O O O O O Si O O Si Si O O O Si O O Si Si Si Si O O O Si Si O O O O O O O O O Si O Si O O O O O O Si Si Si O Si O Si O Si O O Si O Si Si O O O O O O O Hf O O O Hf O O O Hf O O O O Hf Hf Hf O Hf Hf Hf O Hf Hf O Hf O Hf Hf O O O Hf Hf O O O O O Hf O O O Hf O O O Hf Hf O Hf O Hf Hf O O O O O O O O O Hf O O O O O O O O O O O O O Mo O O O O Mo P O Mo P O O O O O Mo O O Mo Mo O O O O O", "tags": "0010101110110011100001100000111101010111100011001100110001111111000011002121222112111212221121211121112122122111121222122221211111122211222212121111111111111111111111111111111", "positions_angstrom": [[1.993, 1.491, 8.983], [4.124, 2.274, 7.586], [2.147, 8.924, 12.519], [9.264, 4.665, 6.062], [8.87, 9.106, 10.311], [5.684, 2.677, 5.555], [4.813, 10.086, 9.595], [3.558, 3.96, 11.428], [8.041, 1.021, 10.288], [8.797, 4.752, 7.616], [7.399, 8.317, 12.351], [0.796, 5.689, 9.702], [2.145, 7.383, 8.046], [10.11, 0.345, 8.738], [6.158, 5.243, 10.599], [10.07, 8.246, 12.492], [3.572, 3.441, 9.823], [0.971, 0.713, 7.975], [4.201, 2.12, 5.98], [4.209, 0.537, 5.618], [8.827, 8.846, 6.071], [4.339, 2.7, 12.14], [8.68, 10.383, 9.323], [0.707, 1.694, 6.693], [6.186, 9.282, 6.051], [2.077, 8.446, 6.813], [9.853, 7.606, 6.381], [4.667, 9.713, 6.439], [5.012, 1.332, 11.794], [4.77, 8.167, 12.222], [7.237, 4.639, 11.67], [6.541, 4.59, 9.161], [0.854, 7.152, 9.011], [8.674, 3.941, 11.436], [7.365, 2.613, 7.685], [4.661, 5.149, 11.147], [4.688, 10.034, 8.027], [4.963, 1.071, 10.209], [1.426, 6.454, 12.144], [0.942, 8.202, 10.246], [4.08, 0.193, 12.677], [10.065, 7.369, 8.007], [2.804, 2.816, 5.407], [7.881, 3.848, 8.603], [6.07, 9.297, 10.241], [8.028, 1.221, 11.904], [1.689, 9.894, 7.418], [1.978, 3.761, 7.684], [9.912, 4.877, 11.827], [6.413, 6.822, 10.454], [3.549, 8.567, 6.138], [7.71, 10.076, 8.074], [3.599, 9.248, 11.949], [0.883, 5.206, 11.256], [2.926, 2.761, 8.553], [8.186, 3.61, 5.388], [1.425, 3.113, 6.299], [3.5, 9.481, 10.354], [8.793, 9.023, 11.935], [8.824, 10.504, 12.586], [6.154, 8.111, 11.345], [8.739, 2.595, 12.32], [6.488, 1.207, 12.4], [1.014, 7.975, 11.852], [9.304, 6.249, 5.645], [7.235, 2.443, 6.063], [7.643, 9.903, 6.464], [7.726, 0.898, 5.772], [8.822, 3.533, 9.87], [1.897, 3.999, 11.462], [0.268, 4.088, 5.728], [0.856, 7.983, 5.83], [9.548, 5.384, 25.357], [5.326, 6.981, 19.694], [3.004, 3.632, 24.981], [3.966, 5.003, 18.007], [9.546, 1.885, 25.352], [1.532, 10.633, 23.595], [10.919, 8.882, 23.882], [2.891, 1.92, 21.627], [10.502, 10.576, 15.746], [1.53, 3.634, 23.593], [1.415, 8.966, 19.922], [3.571, 4.093, 15.699], [5.491, 5.392, 21.719], [4.255, 10.64, 23.397], [7.647, 9.979, 16.119], [3.005, 10.633, 24.983], [3.005, 7.131, 24.976], [8.255, 7.132, 24.984], [2.964, 5.269, 21.263], [1.538, 1.774, 20.148], [5.671, 8.884, 23.879], [9.388, 10.73, 21.309], [4.299, 8.885, 25.349], [6.498, 1.801, 19.7], [6.584, 8.645, 20.055], [10.698, 10.698, 19.805], [8.251, 3.632, 24.981], [7.629, 6.841, 20.547], [9.631, 3.607, 21.165], [10.725, 5.88, 15.555], [1.856, 1.884, 25.409], [6.635, 4.694, 15.456], [4.299, 5.382, 25.347], [10.918, 1.883, 23.881], [4.071, 10.569, 21.268], [7.108, 8.886, 25.409], [6.781, 3.632, 23.591], [2.602, 2.401, 14.168], [1.407, 9.084, 17.744], [5.438, 1.84, 21.61], [4.078, 3.642, 21.284], [4.257, 7.134, 23.393], [2.565, 9.743, 15.284], [6.783, 7.134, 23.594], [5.666, 1.882, 23.881], [1.858, 5.385, 25.407], [9.29, 5.186, 16.872], [9.506, 10.633, 23.398], [8.254, 10.633, 24.981], [10.917, 5.383, 23.882], [9.549, 8.883, 25.355], [3.94, 6.994, 21.298], [1.858, 8.88, 25.408], [9.514, 7.258, 21.219], [3.651, 0.81, 14.859], [8.232, 1.846, 20.852], [10.694, 8.952, 21.766], [10.708, 1.856, 21.808], [2.767, 10.639, 19.725], [9.505, 7.133, 23.399], [1.533, 7.132, 23.587], [7.106, 5.383, 25.406], [1.525, 3.469, 17.335], [10.305, 5.435, 21.731], [5.67, 5.382, 23.877], [7.105, 1.882, 25.408], [4.252, 3.628, 23.394], [4.297, 1.884, 25.357], [2.871, 8.784, 21.45], [9.503, 3.636, 23.397], [7.476, 8.678, 18.262], [6.785, 10.634, 23.588], [5.711, 2.245, 17.744], [5.616, 3.762, 19.831], [5.396, 8.803, 21.74], [5.601, 10.485, 19.813], [10.555, 7.524, 19.647], [7.925, 2.334, 15.89], [3.181, 6.604, 17.808], [8.058, 4.438, 20.221], [2.818, 7.383, 19.414], [9.435, 8.248, 16.691], [1.336, 4.531, 14.624], [7.803, 5.773, 15.972], [2.753, 3.932, 14.376], [1.62, 6.242, 17.025], [3.171, 3.203, 17.462], [7.988, 8.669, 16.82], [8.886, 6.043, 14.56], [10.878, 3.33, 19.741], [8.195, 9.177, 21.076], [3.456, 4.629, 13.251], [7.736, 0.942, 18.324], [6.905, 1.27, 16.68], [4.113, 7.627, 16.841], [5.505, 0.855, 15.434], [11.444, 9.214, 16.036], [6.596, 5.383, 19.766], [6.907, 5.557, 18.075], [3.216, 2.894, 19.304], [3.271, 1.578, 16.706], [7.106, 7.538, 16.127], [11.262, 7.706, 14.965]]}, "run_times": ["melt and quench of 2 cells with the learned potential PET-MAD, 64 runs (175 atoms): 2,249 to 5,786 s each on 4 vCPUs (AMD EPYC, Intel Xeon).", "r²SCAN relaxation, 127 runs (175 atoms): 171 to 1,363 s each on 16 vCPUs (AMD EPYC, Intel Xeon).", "HSE06 single point, 3 runs (175 atoms): 626 to 751 s each on 16 vCPUs (AMD EPYC).", "r²SCAN relaxation (175 atoms): 1,046 s on 16 vCPUs (Intel Xeon)."]}